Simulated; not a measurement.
{"defect": "Sn in place of In", "place": "0.9 Å into the amorphous In₃GaZn₂O₈ from interface 1, amorphous In₃GaZn₂O₈ under amorphous Al₂O₃", "stack": "amorphous Al₂O₃ on amorphous In₃GaZn₂O₈", "series": ["Sn on the In site of amorphous In₃GaZn₂O₈ in a stack of amorphous Al₂O₃ on amorphous In₃GaZn₂O₈, by its depth at interface 1, amorphous In₃GaZn₂O₈ under amorphous Al₂O₃"], "model": "The clean cell has 270 atoms and is 11.0 × 11.0 Å in the plane. It repeats 15 Å of amorphous In₃GaZn₂O₈ and 12 Å of amorphous Al₂O₃, with no vacuum. The periodic stack has 15 Å of amorphous In₃GaZn₂O₈ and 12 Å of amorphous Al₂O₃, with two abrupt interfaces and no hydrogen. Both glasses were melted and quenched together, with walls to keep their cations from mixing, on the learned potential NEP89, and then annealed on the learned potential PET-MAD, while a restraint kept the layers from polarising along the normal. This one was chosen from 8 that r²SCAN relaxed, by their energies, gaps, built-in fields and odd coordinations. It was quenched as InGaZnO₄, and In then replaced half of the Ga, evenly in depth and on the sites with more neighbours. r²SCAN aged it by keeping whichever of 882 local disturbances lowered it, and relaxed its atoms and its period at a fixed area. The glass rearranged on that replacement, with atoms moving by up to 2.1 Å, so a site may have other neighbours than in the InGaZnO₄ stack. It is one model of many possible local structures.", "method": "Plane-wave PAW DFT in our DFT code, with waves that fade out about a cutoff of 510 eV and end at 561, the one k-point (¼, ¼, ¼) and 0.01 eV of Gaussian smearing. The meta-GGA r²SCAN and the screened hybrid HSE06 each relaxed all the atoms, at a fixed lattice. The learned potential PET-MAD, which knows no charge, relaxed 40 starts near this site and proposed 14 forms. Rough neutral single points, and then the relaxed states' orbitals, suggested which charges could be stable with the Fermi level between about -0.1 and 3.9 eV on HSE06's scale below. No charge past ±4 was tried, nor past ±2 in a cell that differs from the clean one only by an O atom or an added H. r²SCAN relaxed the likeliest forms, and some that were built by rule, with the charge +1 or 0. In each charge that it held, it also relaxed any new form among the lowest two that another learned potential found from those forms and 32 or more distortions. That search had two rounds, whose starts and forms are counted together, repeats included. The second had more and other distortions, and handed up to twice as many forms to r²SCAN. HSE06 relaxed the lowest of them and further starts, with the charge +1 or 0. Each charge's lowest state was then solved again, in every functional, with a free spin and a search for lower electronic states. A charge counts only if it stays at the defect. Its periodic images are removed by this study's own solution of Komsa and Pasquarello's model, with a Gaussian charge and a fitted dipole between layers of calculated permittivity, lined up at the far atoms. As a check, HSE06 relaxed each state again in a cell of twice the area, without that search. A layer's band edges are calculated apart, in the same functional on a k-mesh, and lined up by the potential at its inner atoms. They are the bulk material's, and lack a thin layer's confinement, though a monolayer's are those of the lone sheet. A crystal's have r²SCAN's shift from spin–orbit coupling, which nothing else has, and a glass's lie in the tails of its bands. No energy has vibrations or temperature.", "known_errors": "Against 10 measured levels of dangling bonds at Si and SiC under SiO₂, HSE06 was 0.58 eV off on average (28% of the gap). That failed our check, as it did no better between like cases than predicting no change. On Si its +1/0 levels were on average 0.31 eV too low (28%), and its 0/−1 levels 0.13 eV too high (12%). On SiC those of a C adatom over a second-layer C, which may not be the measured centre, were 2.01 eV too high (62%). Against 46 measured levels of main-group defects in bulk crystals, placed in the middle of such stacks' channels, HSE06 gave a value for 43, and was 0.13 eV off on average (7% of the gap). That missed our marks, but beat predicting no change between like cases. Against 24 measured levels of transition metals placed likewise, HSE06 was 0.18 eV off on average (13% of the gap). That passed our check. Against 9 measured levels in insulators, which are less surely assigned, HSE06 gave a value for 7, and was 0.54 eV off on average (8% of the insulator's calculated gap), mostly too low. That missed our marks, but beat predicting no change between like cases. Against 36 measured valence offsets at insulators, HSE06 was 0.73 eV off on average (36% of their size), mostly too low. That missed our marks, but beat predicting no change between like cases. HSE06's isotropic hyperfine couplings were a median of 22% from 9 measured ones. That missed our marks, but beat predicting no change between like cases. A 4×4 k-mesh moved r²SCAN's formation energies of seven defects by up to 0.03 eV (about 1%) in a stack on Si that is 12 Å wide, and a Si vacancy's by 0.18 eV (about 5%) in one of 11 Å. The search for forms had one round unless the method says two, and it can miss a lower one, above all in a glass. After one round, a harder search put some charge over 0.1 eV lower in r²SCAN in 18 of 70 random defects, by 0.55 eV on average (19% of those formation energies) and up to 1.3. After two, a third round did so in 8 of 50 others, by 0.47 eV on average (23% of those formation energies) and up to 1.0. A state with fewer than two unpaired electrons had our DFT code's light search for lower electronic states, and its standard one lowered none of 180 such states. In 139 defects, VASP's r²SCAN levels on the same structures differed by 0.02 eV on average (0.8% of the first layer's HSE06 gap).", "notes": ["None of the other charges that were tried gave HSE06 a deep level in that range. This cell can't show a shallow level.", "In HSE06 the valence band of amorphous Al₂O₃ reaches into the gap of amorphous In₃GaZn₂O₈, to 0.17 eV, so a level or a Fermi level under that lies in that band."], "conventions": "Edges, levels and orbitals count from each functional's own valence edge of amorphous In₃GaZn₂O₈, where that layer comes nearest to the defect. A formation energy has the Fermi level there, and exchanges atoms with grey Sn and tetragonal In. A solid element has its r²SCAN structure, a dense k-mesh, and no spin unless it's Cr, Mn, Fe, Co or Ni. A hybrid's energy for a metal is a doubtful zero, as the program often warned there of an unstable state, and its search lowered Co and Ni by 0.1 to 0.3 eV an atom. Atoms keep their numbers in the clean stack. The near atoms' places count from the defect's centre, with z across the layers. Each is at its periodic image nearest that, so a bond may cross the cell's edge. An IAO charge is an atom's charge in our DFT code's intrinsic atomic orbitals.", "the_site_in_the_clean_stack_in_HSE06": {"atoms": [{"atom": "In12", "bonds_angstrom": ["O 2.075", "O 2.084", "O 2.126", "O 2.153", "O 2.167"], "iao_charge": 1.26}]}, "band_edges_eV": {"HSE06": {"amorphous In₃GaZn₂O₈": {"valence": 0.0, "conduction": 2.26}, "amorphous Al₂O₃": {"valence": 0.17, "conduction": 5.61}}, "HISS": {"amorphous In₃GaZn₂O₈": {"valence": 0.0, "conduction": 3.19}, "amorphous Al₂O₃": {"valence": 0.08, "conduction": 6.59}}, "TASK": {"amorphous In₃GaZn₂O₈": {"valence": 0.0, "conduction": 2.07}, "amorphous Al₂O₃": {"valence": 0.05, "conduction": 6.17}}, "r²SCAN": {"amorphous In₃GaZn₂O₈": {"valence": 0.0, "conduction": 1.18}, "amorphous Al₂O₃": {"valence": 0.16, "conduction": 4.53}}}, "lowest held charges as the Fermi level rises through the gap of amorphous In₃GaZn₂O₈": {"HSE06": ["+1"], "HISS": ["+1"], "TASK": ["+1"], "r²SCAN": ["+1"]}, "charge_states": [{"charge": "+1", "formation_energy_eV": {"HSE06": -2.05, "HISS": -2.45, "r²SCAN": -1.07}, "in_HSE06": {"net_spin_moment_mu_B": 0, "atoms": [{"atom": "Sn271", "bonds_angstrom": {"O74": 1.973, "O83": 2.009, "O259": 2.033, "O119": 2.035, "O268": 2.056}, "iao_charge": 1.78}], "new_bonds_angstrom": {"O74–Sn271": 1.97, "O83–Sn271": 2.01, "O119–Sn271": 2.04, "O259–Sn271": 2.03, "O268–Sn271": 2.06}, "largest_move_of_a_host_atom_angstrom": {"within 5 Å": 0.19, "beyond": 0.09}, "included_correction_for_periodic_images_eV": 0.06, "near_atoms_angstrom": {"Sn271": [0.0, 0.0, 0.0], "O74": [1.14, 0.18, -1.6], "O83": [-0.99, 1.56, 0.79], "O259": [0.6, -0.01, 1.94], "O119": [-1.79, -0.96, 0.03], "O268": [0.91, -1.82, 0.27], "Al168": [-0.6, 1.16, 2.57], "Al180": [1.2, -1.78, 2.15], "In3": [2.0, -1.91, -1.47], "Al169": [-1.73, -2.31, 1.23], "O253": [-0.32, 2.98, -1.44], "Zn44": [3.07, 0.98, -0.95], "Ga8": [-1.58, 3.09, -0.16], "O254": [-0.53, -2.5, 2.47], "Ga7": [-3.54, -0.37, -0.44], "Zn53": [-0.91, 2.08, -3.08], "O133": [-2.15, 0.35, 3.18]}}, "change of HSE06's formation energy in a cell of twice the area, eV": 0.0, "higher_forms_without_the_electronic_search": {"r²SCAN": [{"eV_higher": 0.08, "net_spin_moment_mu_B": 0, "new_bonds_angstrom": {"O74–Sn271": 1.99, "O83–Sn271": 2.02, "O105–Al153": 2.04, "O119–Sn271": 2.08, "Al170–O222": 2.27, "O259–Sn271": 2.04, "O268–Sn271": 2.05}, "broken_bonds_angstrom": {"In40–O105": 3.12, "O97–Al187": 2.46, "Al165–O222": 2.72}}]}}], "charges_tried_and_not_held": {"HSE06": {"0": "an electron lay in the stack's own empty states, wholly or in part"}, "r²SCAN": {"0": "an electron lay in the stack's own empty states, wholly or in part"}}, "agreement_of_the_functionals": {"formation_energies_of_one_sign": "1 of 1"}, "run_times": ["r²SCAN relaxation in our DFT code (270 atoms): 64 s on 16 vCPUs (AMD EPYC).", "search of the defect's forms with the learned potential PET-MAD, 2 runs (270 atoms): 264 to 269 s each on 16 vCPUs (AMD EPYC).", "r²SCAN single point with a search for lower states in our DFT code (270 atoms): 129 s on 16 vCPUs (AMD EPYC).", "r²SCAN rough single points on the proposed forms in our DFT code, 2 runs (270 atoms): 113 to 217 s each on 16 vCPUs (AMD EPYC 9755, Intel Xeon 6975P-C).", "r²SCAN relaxation in our DFT code, 8 runs (270 atoms): 13 to 21 s each on one H100.", "relaxations with a learned potential, and not DFT, 2 runs (270 atoms): 9 to 13 s each on one shared H100.", "r²SCAN single point with a search for lower states in our DFT code (270 atoms): 13 s on one H100.", "HSE06 relaxation in our DFT code, 2 runs (270 to 540 atoms): 25 to 32 s each on one H200.", "HSE06 single point with a search for lower states in our DFT code (270 atoms): 598 s on 32 vCPUs (AMD EPYC).", "HSE06 relaxation in our DFT code, 3 runs (270 to 540 atoms): 22 to 47 s each on one H100.", "HSE06 single point with a search for lower states in our DFT code (270 atoms): 39 s on one H100.", "HISS single point with a search for lower states in our DFT code (270 atoms): 52 s on one H100.", "HISS single point with a search for lower states in our DFT code (270 atoms): 909 s on 32 vCPUs (Intel Xeon).", "TASK single point with a search for lower states in our DFT code (270 atoms): 13 s on one H100.", "TASK single point with a search for lower states in our DFT code (270 atoms): 136 s on 16 vCPUs (AMD EPYC)."]}